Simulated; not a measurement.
{"material": "amorphous Si₀.₇Ti₀.₃O₂ on GaN", "family": "amorphous insulators on GaN and silicon carbide", "design": {"channel": "GaN", "host": "Si", "guest": "Ti", "share": 0.3, "nitrogen": 0}, "what": "one periodic stack of amorphous Si₀.₇Ti₀.₃O₂ and GaN(0001), with two interfaces", "formula": "Ga120Ti12H18N120O89Si28", "method": "Quenched from the melt with the learned potential PET-MAD, and partly relaxed in r²SCAN with the channel's inner planes held. The barriers use this stack's line-up, HSE06 edges for the channel, and dielectric-dependent PBE0 edges for the vibrating glass. The channel is two mirrored halves, whose backs are capped with hydrogen and face each other across a gap.", "check_against_measurements": {"summary": "Barriers for holes were compared with 18 photoemission values from three groups, mostly of simple oxides on GaN. A change of insulator within one group's values was 0.63 eV off, against 1.03 eV for predicting no change, but among the metal oxides alone it was hardly better than predicting no change. Barriers for electrons failed the same check (1.6 eV off, no better than no change), and oxynitrides, the interface's own dipole and the other properties are unchecked.", "properties": {"barrier for holes": {"bar": "missed, with an error in a change of 0.63 eV, where 0.5 was allowed and predicting no change gives 1.03", "least_change_taken_as_resolved": "0.65 eV"}}, "failed": {"barrier for electrons": "an error in a change of 1.63 eV, against a bar of 0.50 and 1.60 for predicting no change"}}, "known_limit": "Against 12 measured cases on GaN and SiC, ten of this method's conduction edges were within about 0.8 eV, as often high as low. MgO's was about 3 eV too low, and that of an oxide of Al and Ti 1.5 eV too high. So a change in the barrier for electrons between insulators was no better than predicting none.", "caveats": ["By our own rule, a cell is partly crystallised if its cations' strongest Bragg peak is over half a perfect crystal's. Glassy ones have 0.15 to 0.4 of it, and some lie between.", "The hybrid's gaps of these glasses can miss those of real films by about 2 eV either way. Silica's is 9.9 eV against a measured 8.9 (Afanas'ev and Stesmans, 2000), and MgO's barriers on GaN are 2.3 eV for holes and 0.1 for electrons, against a measured 1.2 and 2.8 (Supardan and colleagues, 2019)."], "against_photoemission": "This very pair wasn't compared. In the check's SiO₂ on GaN, the barrier for holes is within 0.1 eV of the median of 2 series of measurements (whose values span 1.2 eV). This design may miss by another amount.", "quench_ps": 13.8, "partly_crystallised": false, "strongest_bragg_peak_of_the_cations": 0.226, "barriers_ev": {"electrons": 1.314, "holes": 2.744}, "r2scan_gap_at_one_k_point_ev": 2.336, "largest_force_left_ev_angstrom": 0.081, "structure_from_learned_potential": {"lattice_angstrom": [[9.567, 5.524, 0.0], [-9.567, 5.524, 0.0], [0.0, 0.0, 47.752]], "sites_fractional": [["Ga", 0.9957, 0.501, 0.5907], ["Ga", 0.16, 0.8334, 0.5851], ["Ga", 0.9945, 0.9984, 0.5875], ["Ga", 0.1626, 0.3298, 0.5883], ["Ga", 0.3261, 0.6581, 0.5867], ["Ga", 0.3255, 0.1644, 0.5869], ["Ga", 0.4946, 0.4966, 0.5845], ["Ga", 0.6607, 0.8307, 0.5882], ["Ga", 0.4876, 0.9911, 0.5873], ["Ga", 0.6529, 0.3264, 0.5888], ["Ga", 0.829, 0.6657, 0.5866], ["Ga", 0.8227, 0.1597, 0.5899], ["N", 0.1613, 0.6636, 0.5744], ["N", 0.3301, 0.0003, 0.5732], ["N", 0.1598, 0.1652, 0.5729], ["N", 0.3262, 0.4936, 0.5728], ["N", 0.492, 0.8272, 0.5742], ["N", 0.4925, 0.3294, 0.5727], ["N", 0.6613, 0.6664, 0.5738], ["N", 0.8261, 0.9974, 0.5746], ["N", 0.6569, 0.1614, 0.5753], ["N", 0.8257, 0.4937, 0.5757], ["N", 0.9938, 0.8329, 0.573], ["N", 0.9925, 0.3301, 0.5772], ["Ga", 0.1657, 0.6656, 0.5335], ["Ga", 0.3337, 0.0008, 0.5328], ["Ga", 0.166, 0.1668, 0.533], ["Ga", 0.3319, 0.4986, 0.5326], ["Ga", 0.4992, 0.8325, 0.5333], ["Ga", 0.4992, 0.3322, 0.5327], ["Ga", 0.6664, 0.6674, 0.533], ["Ga", 0.8327, 0.0, 0.5338], ["Ga", 0.6655, 0.1662, 0.534], ["Ga", 0.8325, 0.4987, 0.5342], ["Ga", 0.9992, 0.834, 0.5328], ["Ga", 0.999, 0.3328, 0.5347], ["N", 0.0, 0.5, 0.5198], ["N", 0.1667, 0.8333, 0.5198], ["N", 0.0, 0.0, 0.5198], ["N", 0.1667, 0.3333, 0.5198], ["N", 0.3333, 0.6667, 0.5198], ["N", 0.3333, 0.1667, 0.5198], ["N", 0.5, 0.5, 0.5198], ["N", 0.6667, 0.8333, 0.5198], ["N", 0.5, 0.0, 0.5198], ["N", 0.6667, 0.3333, 0.5198], ["N", 0.8333, 0.6667, 0.5198], ["N", 0.8333, 0.1667, 0.5198], ["Ga", 0.0, 0.5, 0.4788], ["Ga", 0.1667, 0.8333, 0.4788], ["Ga", 0.0, 0.0, 0.4788], ["Ga", 0.1667, 0.3333, 0.4788], ["Ga", 0.3333, 0.6667, 0.4788], ["Ga", 0.3333, 0.1667, 0.4788], ["Ga", 0.5, 0.5, 0.4788], ["Ga", 0.6667, 0.8333, 0.4788], ["Ga", 0.5, 0.0, 0.4788], ["Ga", 0.6667, 0.3333, 0.4788], ["Ga", 0.8333, 0.6667, 0.4788], ["Ga", 0.8333, 0.1667, 0.4788], ["N", 0.1667, 0.6667, 0.4654], ["N", 0.3333, 1.0, 0.4654], ["N", 0.1667, 0.1667, 0.4654], ["N", 0.3333, 0.5, 0.4654], ["N", 0.5, 0.8333, 0.4654], ["N", 0.5, 0.3333, 0.4654], ["N", 0.6667, 0.6667, 0.4654], ["N", 0.8333, 1.0, 0.4654], ["N", 0.6667, 0.1667, 0.4654], ["N", 0.8333, 0.5, 0.4654], ["N", 0.0, 0.8333, 0.4654], ["N", 1.0, 0.3333, 0.4654], ["Ga", 0.1667, 0.6667, 0.4244], ["Ga", 0.3333, 1.0, 0.4244], ["Ga", 0.1667, 0.1667, 0.4244], ["Ga", 0.3333, 0.5, 0.4244], ["Ga", 0.5, 0.8333, 0.4244], ["Ga", 0.5, 0.3333, 0.4244], ["Ga", 0.6667, 0.6667, 0.4244], ["Ga", 0.8333, 1.0, 0.4244], ["Ga", 0.6667, 0.1667, 0.4244], ["Ga", 0.8333, 0.5, 0.4244], ["Ga", 0.0, 0.8333, 0.4244], ["Ga", 1.0, 0.3333, 0.4244], ["N", 0.0, 0.5, 0.411], ["N", 0.1667, 0.8333, 0.411], ["N", 0.0, 0.0, 0.411], ["N", 0.1667, 0.3333, 0.411], ["N", 0.3333, 0.6667, 0.411], ["N", 0.3333, 0.1667, 0.411], ["N", 0.5, 0.5, 0.411], ["N", 0.6667, 0.8333, 0.411], ["N", 0.5, 0.0, 0.411], ["N", 0.6667, 0.3333, 0.411], ["N", 0.8333, 0.6667, 0.411], ["N", 0.8333, 0.1667, 0.411], ["Ga", 0.0, 0.5, 0.37], ["Ga", 0.1667, 0.8333, 0.37], ["Ga", 0.0, 0.0, 0.37], ["Ga", 0.1667, 0.3333, 0.37], ["Ga", 0.3333, 0.6667, 0.37], ["Ga", 0.3333, 0.1667, 0.37], ["Ga", 0.5, 0.5, 0.37], ["Ga", 0.6667, 0.8333, 0.37], ["Ga", 0.5, 0.0, 0.37], ["Ga", 0.6667, 0.3333, 0.37], ["Ga", 0.8333, 0.6667, 0.37], ["Ga", 0.8333, 0.1667, 0.37], ["N", 0.1667, 0.6667, 0.3566], ["N", 0.3333, 1.0, 0.3566], ["N", 0.1667, 0.1667, 0.3566], ["N", 0.3333, 0.5, 0.3566], ["N", 0.5, 0.8333, 0.3566], ["N", 0.5, 0.3333, 0.3566], ["N", 0.6667, 0.6667, 0.3566], ["N", 0.8333, 1.0, 0.3566], ["N", 0.6667, 0.1667, 0.3566], ["N", 0.8333, 0.5, 0.3566], ["N", 0.0, 0.8333, 0.3566], ["N", 1.0, 0.3333, 0.3566], ["H", 0.3333, 1.0, 0.3352], ["H", 0.1667, 0.1667, 0.3352], ["H", 0.3333, 0.5, 0.3352], ["H", 0.5, 0.8333, 0.3352], ["H", 0.6667, 0.6667, 0.3352], ["H", 0.6667, 0.1667, 0.3352], ["H", 0.8333, 0.5, 0.3352], ["H", 0.0, 0.8333, 0.3352], ["H", 1.0, 0.3333, 0.3352], ["Ga", 0.0008, 0.5016, 0.003], ["Ga", 0.1644, 0.8307, 0.9996], ["Ga", 0.0014, 0.003, 0.9998], ["Ga", 0.1673, 0.3324, 0.0003], ["Ga", 0.3332, 0.6653, 0.0], ["Ga", 0.3441, 0.1735, 0.9988], ["Ga", 0.5052, 0.5051, 0.0014], ["Ga", 0.6641, 0.8329, 0.9992], ["Ga", 0.501, 0.9981, 0.9991], ["Ga", 0.6741, 0.3413, 0.0023], ["Ga", 0.8387, 0.6797, 0.0006], ["Ga", 0.8336, 0.1676, 0.001], ["N", 0.1695, 0.6668, 0.0141], ["N", 0.3338, 0.0011, 0.0117], ["N", 0.1748, 0.1706, 0.0126], ["N", 0.3342, 0.4979, 0.0134], ["N", 0.498, 0.8316, 0.0139], ["N", 0.506, 0.3387, 0.0144], ["N", 0.6688, 0.6706, 0.0141], ["N", 0.8314, 0.998, 0.0132], ["N", 0.6651, 0.1692, 0.0135], ["N", 0.8365, 0.5101, 0.0146], ["N", 0.0064, 0.8423, 0.0147], ["N", 0.003, 0.3313, 0.0143], ["Ga", 0.1678, 0.6674, 0.0546], ["Ga", 0.3332, 0.0001, 0.0534], ["Ga", 0.1681, 0.1671, 0.0538], ["Ga", 0.3333, 0.4996, 0.0544], ["Ga", 0.5, 0.833, 0.0542], ["Ga", 0.5003, 0.3338, 0.0548], ["Ga", 0.6674, 0.6676, 0.0545], ["Ga", 0.8328, 0.9987, 0.054], ["Ga", 0.6658, 0.1663, 0.0544], ["Ga", 0.8335, 0.5019, 0.055], ["Ga", 0.0012, 0.8348, 0.0546], ["Ga", 0.0005, 0.3323, 0.0549], ["N", 0.0, 0.5, 0.0678], ["N", 0.1667, 0.8333, 0.0678], ["N", 0.0, 0.0, 0.0678], ["N", 0.1667, 0.3333, 0.0678], ["N", 0.3333, 0.6667, 0.0678], ["N", 0.3333, 0.1667, 0.0678], ["N", 0.5, 0.5, 0.0678], ["N", 0.6667, 0.8333, 0.0678], ["N", 0.5, 0.0, 0.0678], ["N", 0.6667, 0.3333, 0.0678], ["N", 0.8333, 0.6667, 0.0678], ["N", 0.8333, 0.1667, 0.0678], ["Ga", 0.0, 0.5, 0.1088], ["Ga", 0.1667, 0.8333, 0.1088], ["Ga", 0.0, 0.0, 0.1088], ["Ga", 0.1667, 0.3333, 0.1088], ["Ga", 0.3333, 0.6667, 0.1088], ["Ga", 0.3333, 0.1667, 0.1088], ["Ga", 0.5, 0.5, 0.1088], ["Ga", 0.6667, 0.8333, 0.1088], ["Ga", 0.5, 0.0, 0.1088], ["Ga", 0.6667, 0.3333, 0.1088], ["Ga", 0.8333, 0.6667, 0.1088], ["Ga", 0.8333, 0.1667, 0.1088], ["N", 0.1667, 0.6667, 0.1222], ["N", 0.3333, 1.0, 0.1222], ["N", 0.1667, 0.1667, 0.1222], ["N", 0.3333, 0.5, 0.1222], ["N", 0.5, 0.8333, 0.1222], ["N", 0.5, 0.3333, 0.1222], ["N", 0.6667, 0.6667, 0.1222], ["N", 0.8333, 1.0, 0.1222], ["N", 0.6667, 0.1667, 0.1222], ["N", 0.8333, 0.5, 0.1222], ["N", 0.0, 0.8333, 0.1222], ["N", 1.0, 0.3333, 0.1222], ["Ga", 0.1667, 0.6667, 0.1632], ["Ga", 0.3333, 1.0, 0.1632], ["Ga", 0.1667, 0.1667, 0.1632], ["Ga", 0.3333, 0.5, 0.1632], ["Ga", 0.5, 0.8333, 0.1632], ["Ga", 0.5, 0.3333, 0.1632], ["Ga", 0.6667, 0.6667, 0.1632], ["Ga", 0.8333, 1.0, 0.1632], ["Ga", 0.6667, 0.1667, 0.1632], ["Ga", 0.8333, 0.5, 0.1632], ["Ga", 0.0, 0.8333, 0.1632], ["Ga", 1.0, 0.3333, 0.1632], ["N", 0.0, 0.5, 0.1766], ["N", 0.1667, 0.8333, 0.1766], ["N", 0.0, 0.0, 0.1766], ["N", 0.1667, 0.3333, 0.1766], ["N", 0.3333, 0.6667, 0.1766], ["N", 0.3333, 0.1667, 0.1766], ["N", 0.5, 0.5, 0.1766], ["N", 0.6667, 0.8333, 0.1766], ["N", 0.5, 0.0, 0.1766], ["N", 0.6667, 0.3333, 0.1766], ["N", 0.8333, 0.6667, 0.1766], ["N", 0.8333, 0.1667, 0.1766], ["Ga", 0.0, 0.5, 0.2176], ["Ga", 0.1667, 0.8333, 0.2176], ["Ga", 0.0, 0.0, 0.2176], ["Ga", 0.1667, 0.3333, 0.2176], ["Ga", 0.3333, 0.6667, 0.2176], ["Ga", 0.3333, 0.1667, 0.2176], ["Ga", 0.5, 0.5, 0.2176], ["Ga", 0.6667, 0.8333, 0.2176], ["Ga", 0.5, 0.0, 0.2176], ["Ga", 0.6667, 0.3333, 0.2176], ["Ga", 0.8333, 0.6667, 0.2176], ["Ga", 0.8333, 0.1667, 0.2176], ["N", 0.1667, 0.6667, 0.231], ["N", 0.3333, 1.0, 0.231], ["N", 0.1667, 0.1667, 0.231], ["N", 0.3333, 0.5, 0.231], ["N", 0.5, 0.8333, 0.231], ["N", 0.5, 0.3333, 0.231], ["N", 0.6667, 0.6667, 0.231], ["N", 0.8333, 1.0, 0.231], ["N", 0.6667, 0.1667, 0.231], ["N", 0.8333, 0.5, 0.231], ["N", 0.0, 0.8333, 0.231], ["N", 1.0, 0.3333, 0.231], ["H", 0.3333, 1.0, 0.2523], ["H", 0.1667, 0.1667, 0.2523], ["H", 0.3333, 0.5, 0.2523], ["H", 0.5, 0.8333, 0.2523], ["H", 0.6667, 0.6667, 0.2523], ["H", 0.6667, 0.1667, 0.2523], ["H", 0.8333, 0.5, 0.2523], ["H", 0.0, 0.8333, 0.2523], ["H", 1.0, 0.3333, 0.2523], ["O", 0.7824, 0.762, 0.6723], ["O", 0.9924, 0.4012, 0.8226], ["O", 0.6897, 0.5036, 0.6616], ["O", 0.6512, 0.0571, 0.9186], ["Si", 0.3986, 0.7965, 0.8806], ["O", 0.5888, 0.302, 0.6255], ["O", 0.4892, 0.9614, 0.8711], ["O", 0.3966, 0.1677, 0.7061], ["O", 0.7423, 0.1385, 0.7297], ["O", 0.6124, 0.7839, 0.9624], ["O", 0.5195, 0.5004, 0.9618], ["Ti", 0.289, 0.0076, 0.7381], ["Si", 0.107, 0.5407, 0.8894], ["O", 0.6847, 0.3853, 0.9615], ["Si", 0.4423, 0.0672, 0.6898], ["O", 0.4317, 0.9718, 0.7187], ["Si", 0.4912, 0.9599, 0.9295], ["Ti", 0.9124, 0.1934, 0.7464], ["O", 0.6501, 0.8944, 0.6843], ["Si", 0.5294, 0.3665, 0.9492], ["O", 0.0324, 0.921, 0.7713], ["Si", 0.5523, 0.4014, 0.6437], ["O", 0.9109, 0.9909, 0.8082], ["O", 0.9969, 0.1951, 0.8388], ["Si", 0.2266, 0.4871, 0.94], ["O", 0.0336, 0.3457, 0.7272], ["O", 0.7197, 0.0711, 0.828], ["O", 0.1706, 0.8593, 0.6224], ["O", 0.3718, 0.9952, 0.9186], ["O", 0.1265, 0.4234, 0.8725], ["O", 0.8331, 0.6954, 0.6233], ["O", 0.7365, 0.5317, 0.8758], ["O", 0.008, 0.0425, 0.6247], ["O", 0.5614, 0.439, 0.8114], ["O", 0.1181, 0.7743, 0.9635], ["O", 0.1532, 0.3281, 0.9563], ["O", 0.6431, 0.8543, 0.6261], ["Si", 0.8446, 0.4383, 0.9446], ["Ti", 0.2161, 0.0072, 0.9083], ["O", 0.9414, 0.1629, 0.9212], ["O", 0.8851, 0.5516, 0.8301], ["Ti", 0.2045, 0.6747, 0.7608], ["O", 0.6322, 0.8648, 0.7417], ["O", 0.22, 0.6022, 0.7272], ["Si", 0.6056, 0.5143, 0.8935], ["O", 0.3372, 0.6924, 0.7847], ["O", 0.1546, 0.1885, 0.7852], ["O", 0.5924, 0.6552, 0.7128], ["Si", 0.8198, 0.4666, 0.8599], ["Ti", 0.3358, 0.6435, 0.8217], ["O", 0.0072, 0.5215, 0.6285], ["O", 0.4774, 0.9491, 0.9626], ["O", 0.0198, 0.0523, 0.9632], ["O", 0.4833, 0.6048, 0.812], ["O", 0.4073, 0.2221, 0.9618], ["Si", 0.2857, 0.2562, 0.763], ["Si", 0.6757, 0.7424, 0.7401], ["Si", 0.8229, 0.6585, 0.6555], ["Si", 0.9842, 0.7457, 0.9446], ["Si", 0.2908, 0.083, 0.8399], ["Si", 0.289, 0.8757, 0.6431], ["O", 0.4912, 0.4831, 0.6236], ["O", 0.0521, 0.8564, 0.9186], ["O", 0.0388, 0.5852, 0.7814], ["Si", 0.1419, 0.4688, 0.7058], ["O", 0.1529, 0.1496, 0.6715], ["O", 0.4591, 0.805, 0.9137], ["O", 0.1105, 0.5018, 0.9222], ["Si", 0.632, 0.7342, 0.6824], ["O", 0.7614, 0.13, 0.6273], ["O", 0.4853, 0.482, 0.8706], ["O", 0.226, 0.7254, 0.6588], ["O", 0.6424, 0.6459, 0.7676], ["Si", 0.0898, 0.3617, 0.8413], ["Si", 0.9864, 0.9344, 0.7397], ["Si", 0.8729, 0.1137, 0.8149], ["O", 0.8386, 0.7987, 0.7332], ["O", 0.9572, 0.5124, 0.8791], ["Si", 0.0652, 0.0257, 0.7972], ["O", 0.4284, 0.7195, 0.8549], ["Ti", 0.2887, 0.2685, 0.6941], ["O", 0.2464, 0.4274, 0.6879], ["O", 0.3121, 0.6109, 0.9627], ["O", 0.4476, 0.9386, 0.6276], ["O", 0.4254, 0.3543, 0.6669], ["Ti", 0.3476, 0.4999, 0.6474], ["O", 0.5889, 0.0847, 0.6792], ["O", 0.9, 0.5882, 0.9305], ["O", 0.1209, 0.9593, 0.7215], ["O", 0.8642, 0.7443, 0.9644], ["O", 0.4388, 0.0922, 0.8308], ["O", 0.8139, 0.3152, 0.923], ["O", 0.0524, 0.4941, 0.6823], ["O", 0.8873, 0.189, 0.7844], ["Ti", 0.6109, 0.9794, 0.7159], ["O", 0.7911, 0.1391, 0.9647], ["Ti", 0.5958, 0.1087, 0.8473], ["O", 0.3441, 0.1459, 0.7638], ["Si", 0.1569, 0.157, 0.6369], ["O", 0.9469, 0.4406, 0.968], ["O", 0.2427, 0.8517, 0.7574], ["Si", 0.0601, 0.6008, 0.6579], ["O", 0.3142, 0.5976, 0.6236], ["O", 0.2906, 0.1529, 0.6245], ["O", 0.7133, 0.2957, 0.857], ["O", 0.3194, 0.9871, 0.6678], ["O", 0.5518, 0.3835, 0.9158], ["Si", 0.5316, 0.5306, 0.7883], ["Si", 0.0196, 0.5564, 0.8149], ["O", 0.4929, 0.6432, 0.6649], ["Ti", 0.4237, 0.4267, 0.8364], ["O", 0.6367, 0.6523, 0.9113], ["Si", 0.0693, 0.1643, 0.9388], ["O", 0.9623, 0.6652, 0.668], ["O", 0.1597, 0.9966, 0.8189], ["O", 0.3525, 0.5079, 0.9202], ["O", 0.1796, 0.149, 0.9188], ["O", 0.2392, 0.0166, 0.8709], ["O", 0.2294, 0.7046, 0.8857], ["O", 0.3974, 0.4156, 0.7708], ["O", 0.9551, 0.063, 0.7374], ["O", 0.2399, 0.2612, 0.7312], ["Si", 0.8017, 0.1664, 0.932], ["O", 0.1745, 0.653, 0.8289], ["Ti", 0.6341, 0.9848, 0.6455], ["Ti", 0.5166, 0.6639, 0.9358], ["O", 0.1872, 0.3182, 0.6282], ["O", 0.2486, 0.4396, 0.8276], ["O", 0.3208, 0.242, 0.8404]]}, "structure_after_r2scan": {"lattice_angstrom": [[9.567, 5.524, 0.0], [-9.567, 5.524, 0.0], [0.0, 0.0, 47.752]], "sites_fractional": [["Ga", 0.9993, 0.5008, 0.5904], ["Ga", 0.1635, 0.8331, 0.5853], ["Ga", 0.9981, 0.9989, 0.5874], ["Ga", 0.1666, 0.3295, 0.5882], ["Ga", 0.3299, 0.658, 0.5866], ["Ga", 0.3293, 0.1636, 0.5866], ["Ga", 0.4982, 0.496, 0.5843], ["Ga", 0.6644, 0.8309, 0.5879], ["Ga", 0.4908, 0.9906, 0.5873], ["Ga", 0.6571, 0.3265, 0.5884], ["Ga", 0.8328, 0.6659, 0.5864], ["Ga", 0.8264, 0.1603, 0.5894], ["N", 0.1649, 0.6635, 0.5744], ["N", 0.3331, 0.9995, 0.5731], ["N", 0.1637, 0.1653, 0.5728], ["N", 0.3298, 0.4932, 0.5728], ["N", 0.4954, 0.8272, 0.5741], ["N", 0.4959, 0.3288, 0.5727], ["N", 0.6647, 0.6661, 0.5738], ["N", 0.83, 0.9978, 0.5745], ["N", 0.6597, 0.1607, 0.5752], ["N", 0.8294, 0.4939, 0.5755], ["N", 0.9978, 0.8335, 0.5731], ["N", 0.9966, 0.3302, 0.5771], ["Ga", 0.1662, 0.6657, 0.5334], ["Ga", 0.334, 0.0007, 0.5328], ["Ga", 0.1664, 0.1669, 0.5329], ["Ga", 0.3323, 0.4985, 0.5326], ["Ga", 0.4995, 0.8326, 0.5332], ["Ga", 0.4994, 0.3322, 0.5326], ["Ga", 0.6668, 0.6675, 0.533], ["Ga", 0.8332, 0.0001, 0.5337], ["Ga", 0.6657, 0.166, 0.5339], ["Ga", 0.8329, 0.4987, 0.5341], ["Ga", 0.9998, 0.8342, 0.5328], ["Ga", 0.9995, 0.3329, 0.5346], ["N", 0.0, 0.5, 0.5198], ["N", 0.1667, 0.8333, 0.5198], ["N", 0.0, 0.0, 0.5198], ["N", 0.1667, 0.3333, 0.5198], ["N", 0.3333, 0.6667, 0.5198], ["N", 0.3333, 0.1667, 0.5198], ["N", 0.5, 0.5, 0.5198], ["N", 0.6667, 0.8333, 0.5198], ["N", 0.5, 0.0, 0.5198], ["N", 0.6667, 0.3333, 0.5198], ["N", 0.8333, 0.6667, 0.5198], ["N", 0.8333, 0.1667, 0.5198], ["Ga", 0.0, 0.5, 0.4788], ["Ga", 0.1667, 0.8333, 0.4788], ["Ga", 0.0, 0.0, 0.4788], ["Ga", 0.1667, 0.3333, 0.4788], ["Ga", 0.3333, 0.6667, 0.4788], ["Ga", 0.3333, 0.1667, 0.4788], ["Ga", 0.5, 0.5, 0.4788], ["Ga", 0.6667, 0.8333, 0.4788], ["Ga", 0.5, 0.0, 0.4788], ["Ga", 0.6667, 0.3333, 0.4788], ["Ga", 0.8333, 0.6667, 0.4788], ["Ga", 0.8333, 0.1667, 0.4788], ["N", 0.1667, 0.6667, 0.4654], ["N", 0.3333, 1.0, 0.4654], ["N", 0.1667, 0.1667, 0.4654], ["N", 0.3333, 0.5, 0.4654], ["N", 0.5, 0.8333, 0.4654], ["N", 0.5, 0.3333, 0.4654], ["N", 0.6667, 0.6667, 0.4654], ["N", 0.8333, 1.0, 0.4654], ["N", 0.6667, 0.1667, 0.4654], ["N", 0.8333, 0.5, 0.4654], ["N", 0.0, 0.8333, 0.4654], ["N", 1.0, 0.3333, 0.4654], ["Ga", 0.1667, 0.6667, 0.4244], ["Ga", 0.3333, 1.0, 0.4244], ["Ga", 0.1667, 0.1667, 0.4244], ["Ga", 0.3333, 0.5, 0.4244], ["Ga", 0.5, 0.8333, 0.4244], ["Ga", 0.5, 0.3333, 0.4244], ["Ga", 0.6667, 0.6667, 0.4244], ["Ga", 0.8333, 1.0, 0.4244], ["Ga", 0.6667, 0.1667, 0.4244], ["Ga", 0.8333, 0.5, 0.4244], ["Ga", 0.0, 0.8333, 0.4244], ["Ga", 1.0, 0.3333, 0.4244], ["N", 0.0, 0.5, 0.411], ["N", 0.1667, 0.8333, 0.411], ["N", 0.0, 0.0, 0.411], ["N", 0.1667, 0.3333, 0.411], ["N", 0.3333, 0.6667, 0.411], ["N", 0.3333, 0.1667, 0.411], ["N", 0.5, 0.5, 0.411], ["N", 0.6667, 0.8333, 0.411], ["N", 0.5, 0.0, 0.411], ["N", 0.6667, 0.3333, 0.411], ["N", 0.8333, 0.6667, 0.411], ["N", 0.8333, 0.1667, 0.411], ["Ga", 0.0, 0.5, 0.37], ["Ga", 0.1667, 0.8333, 0.37], ["Ga", 0.0, 0.0, 0.37], ["Ga", 0.1667, 0.3333, 0.37], ["Ga", 0.3333, 0.6667, 0.37], ["Ga", 0.3333, 0.1667, 0.37], ["Ga", 0.5, 0.5, 0.37], ["Ga", 0.6667, 0.8333, 0.37], ["Ga", 0.5, 0.0, 0.37], ["Ga", 0.6667, 0.3333, 0.37], ["Ga", 0.8333, 0.6667, 0.37], ["Ga", 0.8333, 0.1667, 0.37], ["N", 0.1667, 0.6667, 0.3566], ["N", 0.3333, 1.0, 0.3566], ["N", 0.1667, 0.1667, 0.3566], ["N", 0.3333, 0.5, 0.3566], ["N", 0.5, 0.8333, 0.3566], ["N", 0.5, 0.3333, 0.3566], ["N", 0.6667, 0.6667, 0.3566], ["N", 0.8333, 1.0, 0.3566], ["N", 0.6667, 0.1667, 0.3566], ["N", 0.8333, 0.5, 0.3566], ["N", 0.0, 0.8333, 0.3566], ["N", 1.0, 0.3333, 0.3566], ["H", 0.3333, 1.0, 0.3352], ["H", 0.1667, 0.1667, 0.3352], ["H", 0.3333, 0.5, 0.3352], ["H", 0.5, 0.8333, 0.3352], ["H", 0.6667, 0.6667, 0.3352], ["H", 0.6667, 0.1667, 0.3352], ["H", 0.8333, 0.5, 0.3352], ["H", 0.0, 0.8333, 0.3352], ["H", 1.0, 0.3333, 0.3352], ["Ga", 0.0013, 0.5024, 0.0029], ["Ga", 0.1649, 0.8317, 0.9994], ["Ga", 0.0027, 0.0051, 0.9995], ["Ga", 0.1684, 0.3339, 0.0002], ["Ga", 0.3339, 0.6666, 1.0], ["Ga", 0.3453, 0.1751, 0.9986], ["Ga", 0.5063, 0.5065, 0.0012], ["Ga", 0.6649, 0.8342, 0.999], ["Ga", 0.5016, 0.9988, 0.9989], ["Ga", 0.6751, 0.3425, 0.0023], ["Ga", 0.8398, 0.6814, 0.0004], ["Ga", 0.8342, 0.1686, 0.0008], ["N", 0.17, 0.6679, 0.0139], ["N", 0.3347, 0.0024, 0.0115], ["N", 0.1761, 0.1723, 0.0124], ["N", 0.3353, 0.4992, 0.0132], ["N", 0.4989, 0.8327, 0.0137], ["N", 0.5073, 0.3402, 0.0141], ["N", 0.6698, 0.6718, 0.0139], ["N", 0.8325, 0.9995, 0.013], ["N", 0.6658, 0.1702, 0.0132], ["N", 0.8371, 0.5112, 0.0145], ["N", 0.0073, 0.8439, 0.0145], ["N", 0.0037, 0.3325, 0.0141], ["Ga", 0.1679, 0.6676, 0.0546], ["Ga", 0.3333, 0.0002, 0.0533], ["Ga", 0.1682, 0.1673, 0.0538], ["Ga", 0.3333, 0.4997, 0.0543], ["Ga", 0.5001, 0.8332, 0.0542], ["Ga", 0.5004, 0.334, 0.0547], ["Ga", 0.6675, 0.6678, 0.0544], ["Ga", 0.8329, 0.9989, 0.0539], ["Ga", 0.6658, 0.1664, 0.0543], ["Ga", 0.8335, 0.5022, 0.055], ["Ga", 0.0013, 0.835, 0.0545], ["Ga", 0.0006, 0.3325, 0.0548], ["N", 0.0, 0.5, 0.0678], ["N", 0.1667, 0.8333, 0.0678], ["N", 0.0, 0.0, 0.0678], ["N", 0.1667, 0.3333, 0.0678], ["N", 0.3333, 0.6667, 0.0678], ["N", 0.3333, 0.1667, 0.0678], ["N", 0.5, 0.5, 0.0678], ["N", 0.6667, 0.8333, 0.0678], ["N", 0.5, 0.0, 0.0678], ["N", 0.6667, 0.3333, 0.0678], ["N", 0.8333, 0.6667, 0.0678], ["N", 0.8333, 0.1667, 0.0678], ["Ga", 0.0, 0.5, 0.1088], ["Ga", 0.1667, 0.8333, 0.1088], ["Ga", 0.0, 0.0, 0.1088], ["Ga", 0.1667, 0.3333, 0.1088], ["Ga", 0.3333, 0.6667, 0.1088], ["Ga", 0.3333, 0.1667, 0.1088], ["Ga", 0.5, 0.5, 0.1088], ["Ga", 0.6667, 0.8333, 0.1088], ["Ga", 0.5, 0.0, 0.1088], ["Ga", 0.6667, 0.3333, 0.1088], ["Ga", 0.8333, 0.6667, 0.1088], ["Ga", 0.8333, 0.1667, 0.1088], ["N", 0.1667, 0.6667, 0.1222], ["N", 0.3333, 1.0, 0.1222], ["N", 0.1667, 0.1667, 0.1222], ["N", 0.3333, 0.5, 0.1222], ["N", 0.5, 0.8333, 0.1222], ["N", 0.5, 0.3333, 0.1222], ["N", 0.6667, 0.6667, 0.1222], ["N", 0.8333, 1.0, 0.1222], ["N", 0.6667, 0.1667, 0.1222], ["N", 0.8333, 0.5, 0.1222], ["N", 0.0, 0.8333, 0.1222], ["N", 1.0, 0.3333, 0.1222], ["Ga", 0.1667, 0.6667, 0.1632], ["Ga", 0.3333, 1.0, 0.1632], ["Ga", 0.1667, 0.1667, 0.1632], ["Ga", 0.3333, 0.5, 0.1632], ["Ga", 0.5, 0.8333, 0.1632], ["Ga", 0.5, 0.3333, 0.1632], ["Ga", 0.6667, 0.6667, 0.1632], ["Ga", 0.8333, 1.0, 0.1632], ["Ga", 0.6667, 0.1667, 0.1632], ["Ga", 0.8333, 0.5, 0.1632], ["Ga", 0.0, 0.8333, 0.1632], ["Ga", 1.0, 0.3333, 0.1632], ["N", 0.0, 0.5, 0.1766], ["N", 0.1667, 0.8333, 0.1766], ["N", 0.0, 0.0, 0.1766], ["N", 0.1667, 0.3333, 0.1766], ["N", 0.3333, 0.6667, 0.1766], ["N", 0.3333, 0.1667, 0.1766], ["N", 0.5, 0.5, 0.1766], ["N", 0.6667, 0.8333, 0.1766], ["N", 0.5, 0.0, 0.1766], ["N", 0.6667, 0.3333, 0.1766], ["N", 0.8333, 0.6667, 0.1766], ["N", 0.8333, 0.1667, 0.1766], ["Ga", 0.0, 0.5, 0.2176], ["Ga", 0.1667, 0.8333, 0.2176], ["Ga", 0.0, 0.0, 0.2176], ["Ga", 0.1667, 0.3333, 0.2176], ["Ga", 0.3333, 0.6667, 0.2176], ["Ga", 0.3333, 0.1667, 0.2176], ["Ga", 0.5, 0.5, 0.2176], ["Ga", 0.6667, 0.8333, 0.2176], ["Ga", 0.5, 0.0, 0.2176], ["Ga", 0.6667, 0.3333, 0.2176], ["Ga", 0.8333, 0.6667, 0.2176], ["Ga", 0.8333, 0.1667, 0.2176], ["N", 0.1667, 0.6667, 0.231], ["N", 0.3333, 1.0, 0.231], ["N", 0.1667, 0.1667, 0.231], ["N", 0.3333, 0.5, 0.231], ["N", 0.5, 0.8333, 0.231], ["N", 0.5, 0.3333, 0.231], ["N", 0.6667, 0.6667, 0.231], ["N", 0.8333, 1.0, 0.231], ["N", 0.6667, 0.1667, 0.231], ["N", 0.8333, 0.5, 0.231], ["N", 0.0, 0.8333, 0.231], ["N", 1.0, 0.3333, 0.231], ["H", 0.3333, 1.0, 0.2523], ["H", 0.1667, 0.1667, 0.2523], ["H", 0.3333, 0.5, 0.2523], ["H", 0.5, 0.8333, 0.2523], ["H", 0.6667, 0.6667, 0.2523], ["H", 0.6667, 0.1667, 0.2523], ["H", 0.8333, 0.5, 0.2523], ["H", 0.0, 0.8333, 0.2523], ["H", 1.0, 0.3333, 0.2523], ["O", 0.7962, 0.7658, 0.6719], ["O", 0.9977, 0.405, 0.8219], ["O", 0.6996, 0.5069, 0.6616], ["O", 0.6561, 0.0612, 0.9182], ["Si", 0.4047, 0.8026, 0.8799], ["O", 0.6, 0.3055, 0.6254], ["O", 0.4958, 0.9674, 0.8704], ["O", 0.4064, 0.1663, 0.7057], ["O", 0.7576, 0.1413, 0.7284], ["O", 0.6177, 0.7881, 0.9619], ["O", 0.5219, 0.5032, 0.9614], ["Ti", 0.3015, 0.009, 0.7382], ["Si", 0.1126, 0.5472, 0.8888], ["O", 0.6871, 0.3878, 0.961], ["Si", 0.4529, 0.0657, 0.6898], ["O", 0.4454, 0.9731, 0.7188], ["Si", 0.4959, 0.9633, 0.9293], ["Ti", 0.9242, 0.1924, 0.746], ["O", 0.6609, 0.8952, 0.684], ["Si", 0.5323, 0.3694, 0.9488], ["O", 0.0367, 0.9164, 0.772], ["Si", 0.5629, 0.4037, 0.6437], ["O", 0.9173, 0.9927, 0.8085], ["O", 0.0027, 0.1997, 0.8385], ["Si", 0.2307, 0.4918, 0.9396], ["O", 0.0488, 0.344, 0.7268], ["O", 0.7254, 0.0751, 0.8271], ["O", 0.179, 0.8565, 0.6227], ["O", 0.3769, 0.0, 0.9185], ["O", 0.1313, 0.4296, 0.872], ["O", 0.8441, 0.6953, 0.6232], ["O", 0.7395, 0.5349, 0.8751], ["O", 0.0169, 0.0439, 0.6246], ["O", 0.5674, 0.4415, 0.8118], ["O", 0.1214, 0.7788, 0.963], ["O", 0.1569, 0.3321, 0.9556], ["O", 0.65, 0.8546, 0.6259], ["Si", 0.8472, 0.4424, 0.9442], ["Ti", 0.2205, 0.0112, 0.9084], ["O", 0.9457, 0.1673, 0.9207], ["O", 0.8911, 0.5564, 0.8294], ["Ti", 0.2095, 0.6735, 0.76], ["O", 0.6458, 0.8649, 0.7412], ["O", 0.2284, 0.6035, 0.7261], ["Si", 0.609, 0.5174, 0.8931], ["O", 0.3416, 0.6882, 0.7834], ["O", 0.1608, 0.1852, 0.7847], ["O", 0.6047, 0.6554, 0.712], ["Si", 0.8258, 0.4729, 0.8593], ["Ti", 0.3421, 0.6471, 0.8209], ["O", 0.0141, 0.519, 0.6282], ["O", 0.4824, 0.9522, 0.9622], ["O", 0.0229, 0.0564, 0.9628], ["O", 0.4891, 0.6068, 0.8114], ["O", 0.4091, 0.2253, 0.9613], ["Si", 0.2942, 0.2543, 0.7631], ["Si", 0.6865, 0.7405, 0.7396], ["Si", 0.8348, 0.6601, 0.6554], ["Si", 0.987, 0.7489, 0.9443], ["Si", 0.2967, 0.0855, 0.84], ["Si", 0.2976, 0.8723, 0.6433], ["O", 0.499, 0.4824, 0.6234], ["O", 0.0554, 0.8606, 0.9183], ["O", 0.0432, 0.586, 0.7804], ["Si", 0.1525, 0.4682, 0.7052], ["O", 0.1637, 0.1502, 0.6714], ["O", 0.4639, 0.8101, 0.913], ["O", 0.1162, 0.5084, 0.9216], ["Si", 0.645, 0.7362, 0.6819], ["O", 0.7692, 0.1317, 0.627], ["O", 0.4878, 0.4848, 0.8704], ["O", 0.2346, 0.7207, 0.6586], ["O", 0.6489, 0.6435, 0.7672], ["Si", 0.095, 0.3666, 0.8408], ["Si", 0.9954, 0.9308, 0.7401], ["Si", 0.8799, 0.1166, 0.8145], ["O", 0.8493, 0.7941, 0.7331], ["O", 0.9629, 0.5195, 0.8786], ["Si", 0.0702, 0.0242, 0.7974], ["O", 0.4341, 0.7248, 0.8543], ["Ti", 0.2996, 0.2683, 0.6939], ["O", 0.2586, 0.429, 0.6875], ["O", 0.3152, 0.6141, 0.9625], ["O", 0.4553, 0.938, 0.6275], ["O", 0.4362, 0.3536, 0.6668], ["Ti", 0.3579, 0.5017, 0.6471], ["O", 0.5988, 0.0843, 0.6787], ["O", 0.9023, 0.5919, 0.9298], ["O", 0.1316, 0.9583, 0.7222], ["O", 0.8665, 0.746, 0.9641], ["O", 0.4454, 0.0971, 0.8303], ["O", 0.8183, 0.3201, 0.9225], ["O", 0.0595, 0.489, 0.6818], ["O", 0.8974, 0.191, 0.7839], ["Ti", 0.6242, 0.9795, 0.7158], ["O", 0.796, 0.1455, 0.9643], ["Ti", 0.6036, 0.1147, 0.8466], ["O", 0.3559, 0.1469, 0.764], ["Si", 0.1663, 0.1577, 0.6368], ["O", 0.9513, 0.4476, 0.9675], ["O", 0.2543, 0.8531, 0.7574], ["Si", 0.0681, 0.5975, 0.6577], ["O", 0.3244, 0.5995, 0.6235], ["O", 0.2987, 0.1516, 0.6243], ["O", 0.7213, 0.3013, 0.8562], ["O", 0.3272, 0.9804, 0.6686], ["O", 0.5549, 0.3862, 0.9153], ["Si", 0.5377, 0.5311, 0.7883], ["Si", 0.0247, 0.5596, 0.8139], ["O", 0.5067, 0.6442, 0.6642], ["Ti", 0.4273, 0.4282, 0.8361], ["O", 0.641, 0.6557, 0.9109], ["Si", 0.0733, 0.1688, 0.9385], ["O", 0.9727, 0.6641, 0.668], ["O", 0.1656, 0.9964, 0.8192], ["O", 0.3568, 0.5134, 0.9197], ["O", 0.1841, 0.1533, 0.9185], ["O", 0.2464, 0.0196, 0.871], ["O", 0.2351, 0.7109, 0.8848], ["O", 0.403, 0.4143, 0.7711], ["O", 0.9641, 0.0593, 0.7374], ["O", 0.2513, 0.2594, 0.7311], ["Si", 0.8064, 0.1714, 0.9317], ["O", 0.1805, 0.656, 0.8278], ["Ti", 0.644, 0.9868, 0.6453], ["Ti", 0.5212, 0.6662, 0.9357], ["O", 0.198, 0.3192, 0.6279], ["O", 0.2536, 0.4436, 0.827], ["O", 0.3238, 0.2433, 0.8401]]}, "definitions": "The barrier for holes is the channel's valence edge less the insulator's, and that for electrons is the insulator's conduction edge less the channel's. By our own rule, the glass's valence edge passes over one filled level for every 20 anions, which in oxides usually puts it 0.2 to 0.7 eV under the highest, and with nitrogen can put it further. Its conduction edge passes over up to as many empty levels that are spread over fewer than ten atoms.", "run_times": ["r²SCAN and HSE06 on the channel's crystal (4 atoms): 11 s on 16 vCPUs (Intel Xeon).", "melt, quench and vibrations of the glass with PET-MAD, 6 runs (111 atoms): 951 to 2,157 s each on 4 vCPUs (AMD EPYC, Intel Xeon).", "r²SCAN relaxation of the glass in the DFT code, 6 runs (111 atoms): 108 to 285 s each on 16 vCPUs (AMD EPYC).", "levels of the glass in the DFT code, once with HSE06 and twice with dielectric-dependent PBE0, 6 runs (111 atoms): 272 to 908 s each on 16 vCPUs (AMD EPYC, Intel Xeon).", "melt and quench of the insulator on the channel with PET-MAD, 10 runs (297 atoms): 1,196 to 1,668 s each on 16 vCPUs (AMD EPYC).", "r²SCAN relaxation of the stack in the DFT code, 10 runs (387 atoms): 305 to 554 s each on 16 vCPUs (AMD EPYC)."]}